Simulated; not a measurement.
{"material": "amorphous SiO₂", "defect": "interstitial Mg", "method": "These results are calculated by density functional theory, in the hybrid HSE06 unless a key names another functional. The film is modelled by 6 periodic cells, with no surface, which were chosen from 12 for a low energy, a wide gap and few dangling bonds. First the learned potential PET-MAD-S 1.6 quenched them from the melt at about 80 K/ps, with springs to keep hot anions from pairing. r²SCAN then aged each by keeping whichever of over 100 local disturbances lowered it, and r²SCAN+rVV10 relaxed it to zero stress. Plain r²SCAN then relaxed its atoms once more. Each site is a random hollow of a cell. The film only relaxes about the defect, and isn't melted or annealed with it, so an impurity that was there during growth may be bonded otherwise. The search can move the defect by a bond or more, and to another place at each charge. Our plane-wave PAW DFT code relaxed each charge at fixed volume and spin, first in r²SCAN (500 eV) from distorted starts and from the neighbouring charges' structures, and then in HSE06 (450 eV) from the best of those, at the k-point (¼, ¼, ¼), with Γ too for the band edges. Spin–orbit coupling and zero-point motion are left out. Charged cells have Kumagai and Oba's correction, and vertical levels that of Gake et al., both in our own code, with the film's dielectric constants from perturbation theory in r²SCAN, at Γ in one to three of its cells.", "known_error": "In our tests, mostly on vacancies, H and main-group guests in oxides and nitrides, a site's thermodynamic level in HSE06 moved by 0.05 eV in VASP at the same structures (root mean square), by 0.2 in a cell four times as large, and by 0.2 with 60% more starts, which moved a mean of six sites by 0.1. Most hardly moved, and a few by 1 eV or more. Those starts moved HSE06's vertical levels by 0.4 eV, and formation energies in both HSE06 and r²SCAN by 0.2, apart from two sites in Si₃N₄. Where we compared them, HSE06's gaps of such cells lay from about 1.5 eV under measured ones (SiO₂ and AlN) to about 1 over (Nb₂O₅), so whether a level near an edge is in a real film's gap isn't settled.", "check_against_measurements": "In HSE06, eleven vertical levels in amorphous oxides were 0.9 eV from measured absorption, photoemission and detrapping energies (root mean square), which misses our bar of 0.6, though an absorption also has the attraction that these leave out. The error in a change was 1.2 eV, against 2.1 for predicting none. HSE06's thermodynamic levels in two silicate glasses failed against redox potentials in melts: under 80% of pairs were in order, and changes were worse than predicting none. A melt compensates each charge and these cells don't, and the errors follow the defect's charge, by about 1 eV for each unit.", "warnings": ["Some of these results are doubtful; see the notes after them."], "definitions": "A level is the Fermi level at which two relaxed charges are equal in energy, whatever barrier lies between them. A vertical level keeps the atoms of its first charge, and has no attraction between electron and hole. Each method's edges are its own highest filled and lowest empty levels of the same cell with nothing added. They can be tail states, and they and the film's own traps can lie on the miscoordinated atoms that a fast quench leaves. U is the level at which a charge gains an electron less that at which it loses one. It is given only at sites where every carrier is on or beside the defect, and the spin on the Mg changes in both steps with no bond between anions made or broken, so its mean needn't be the difference of the mean levels. A carrier counts as spread if under about half of it lies in a sphere of 15 atoms' volume. So small a cell can't hold a shallow, hydrogen-like state. A state with no unpaired electron is spin-restricted. Each method has its own state of each charge, which is the lowest that it found, except that one with a spread carrier has to be 0.7 eV lower to count, and one with a carrier trapped elsewhere 0.5 eV. Charges that weren't tried can be lower, as the film itself can trap further carriers. A bond is any contact within 0.45 Å of the covalent radii's sum that no third atom bridges at over 80°. Formation energies have the Fermi level at the method's own valence edge, and exchange atoms with hcp Mg. They leave out what the glass itself gained, where undoing the defect shows a gain. If the Mg held all the change, its formal valence would be the charge. An atom's spin or share is that in its Voronoi cell.", "charges_tried": ["+2", "+1", "0"], "site": "4 of 6", "place_angstrom": [7.03, 9.8, 7.45], "the_host_cells_atoms_by_number_of_bonds_in_r2scan": {"O": {"2": 72}, "Si": {"4": 36}}, "structure_before_relaxing_made_from_the_r2scan_host": {"lattice_angstrom": [[11.41, 0.223, 0.147], [0.223, 12.046, -0.093], [0.147, -0.094, 12.041]], "positions_angstrom": {"O1": [6.45, 6.72, 9.76], "O2": [2.23, 5.91, 9.3], "O3": [4.02, 2.93, 5.45], "O4": [10.4, 8.56, 7.47], "O5": [5.74, 7.65, 3.22], "O6": [7.11, 5.96, 4.76], "O7": [0.32, 7.21, 5.34], "O8": [8.82, 6.35, 10.98], "O9": [1.37, 2.46, 5.57], "O10": [2.19, 7.84, 0.59], "O11": [10.82, 7.59, 9.81], "O12": [8.54, 3.82, 3.38], "O13": [9.56, 9.75, 0.67], "O14": [0.62, 6.13, 2.06], "O15": [2.11, 3.49, 10.1], "O16": [2.99, 0.72, 0.73], "O17": [9.32, 1.79, 11.4], "O18": [7.53, 3.39, 10.34], "O19": [2.1, 5.39, -0.1], "O20": [8.38, 8.29, 9.2], "O21": [4.98, 0.57, 4.84], "O22": [0.73, 9.84, 1.33], "O23": [10.17, 10.09, 9.67], "O24": [11.16, 5.97, 7.54], "O25": [3.62, 11.52, 2.97], "O26": [10.0, 3.88, 6.52], "O27": [7.49, 8.54, 4.92], "O28": [10.43, 8.42, 2.69], "O29": [8.2, 3.86, 0.78], "O30": [3.13, 5.92, 2.19], "O31": [2.86, -0.24, 10.22], "O32": [2.95, 11.1, 7.57], "O33": [11.42, 5.29, 10.76], "O34": [10.65, 7.32, 0.34], "O35": [8.27, 2.16, 5.46], "O36": [7.47, 8.48, 11.68], "O37": [3.11, 10.21, 0.08], "O38": [9.35, 5.94, 2.15], "O39": [6.85, 1.59, 12.06], "O40": [8.44, 2.44, 8.03], "O41": [0.8, 11.22, 8.96], "O42": [5.89, 10.27, 3.75], "O43": [2.76, 7.3, 4.4], "O44": [5.35, 11.64, 11.32], "O45": [9.19, 6.81, 5.99], "O46": [11.1, 11.71, 11.49], "O47": [2.26, 4.69, 4.49], "O48": [6.73, 4.58, 8.16], "O49": [2.59, 4.38, 7.09], "O50": [1.54, 11.88, 5.49], "O51": [7.61, 9.15, 2.22], "O52": [5.39, 0.44, 1.81], "O53": [3.8, 2.08, 2.99], "O54": [6.28, 2.6, 3.87], "O55": [11.81, 1.99, 10.95], "O56": [10.29, 11.2, 2.79], "O57": [11.46, 3.49, 8.66], "O58": [3.84, 10.42, 5.31], "O59": [6.74, 5.4, 2.25], "O60": [1.11, 9.35, 10.81], "O61": [11.14, 1.33, 4.03], "O62": [2.44, 7.03, 6.97], "O63": [10.72, 1.42, 1.46], "O64": [1.68, 9.3, 5.96], "O65": [4.7, 5.42, 4.09], "O66": [1.8, 1.4, 8.53], "O67": [9.22, 4.8, 8.84], "O68": [4.54, 5.96, 8.07], "O69": [8.6, 1.27, 3.06], "O70": [7.46, 11.13, 0.4], "O71": [6.77, 7.05, 7.12], "O72": [10.57, 1.37, 6.57], "Si73": [7.89, 2.45, 3.93], "Si74": [8.23, 4.77, 2.11], "Si75": [3.82, 0.72, 2.11], "Si76": [6.12, 0.23, 0.39], "Si77": [1.97, 6.35, 1.17], "Si78": [8.0, 2.65, 11.69], "Si79": [2.95, 5.78, 7.85], "Si80": [3.76, 11.54, 11.54], "Si81": [0.41, 1.15, 5.37], "Si82": [2.25, 11.88, 8.77], "Si83": [7.95, 3.77, 8.85], "Si84": [1.83, 7.72, 5.65], "Si85": [2.46, 10.69, 6.08], "Si86": [10.61, 7.2, 6.61], "Si87": [1.05, 2.46, 9.49], "Si88": [10.56, 6.99, 1.92], "Si89": [4.66, 11.19, 4.19], "Si90": [10.52, 4.55, 7.9], "Si91": [2.54, 3.59, 5.66], "Si92": [7.95, 9.63, 0.71], "Si93": [9.93, 8.66, 9.0], "Si94": [10.43, 6.55, 10.97], "Si95": [10.15, 0.79, 2.86], "Si96": [11.5, 10.68, 10.33], "Si97": [10.6, 9.87, 1.92], "Si98": [6.05, 6.09, 3.54], "Si99": [10.74, 1.23, 11.89], "Si100": [1.75, 9.32, 0.18], "Si101": [3.17, 5.84, 3.8], "Si102": [6.7, 8.92, 3.54], "Si103": [7.73, 7.46, 10.43], "Si104": [1.66, 4.98, 10.49], "Si105": [4.8, 2.09, 4.31], "Si106": [9.32, 2.41, 6.65], "Si107": [7.63, 7.13, 5.74], "Si108": [6.13, 6.09, 8.27], "Mg109": [7.03, 9.8, 7.45]}}, "gap_in_hse06_ev": 7.47, "gap_in_r2scan_ev": 6.37, "levels": [{"charges": "+2/+1", "above_valence_edge_in_hse06_ev": 3.53, "below_conduction_edge_in_hse06_ev": 3.94, "above_valence_edge_in_r2scan_ev": 2.64}, {"charges": "+1/0", "above_valence_edge_in_hse06_ev": 4.54, "below_conduction_edge_in_hse06_ev": 2.93, "above_valence_edge_in_r2scan_ev": 3.87}], "vertical_levels": [{"from_charge": "+2", "to_charge": "+1", "above_valence_edge_in_hse06_ev": 5.04, "below_conduction_edge_in_hse06_ev": 2.43}, {"from_charge": "+1", "to_charge": "+2", "above_valence_edge_in_hse06_ev": 1.83, "below_conduction_edge_in_hse06_ev": 5.64}, {"from_charge": "+1", "to_charge": "0", "above_valence_edge_in_hse06_ev": 6.19, "below_conduction_edge_in_hse06_ev": 1.28}, {"from_charge": "0", "to_charge": "+1", "above_valence_edge_in_hse06_ev": 3.13, "below_conduction_edge_in_hse06_ev": 4.35}], "u_by_charge_in_hse06_ev": {"+1": 1.0}, "states_in_hse06": [{"charge": "+2", "unpaired_electrons": 0, "lowest_of_the_charges_tried_at_fermi_levels": "below 3.53 eV", "formation_energy_in_r2scan_ev": -4.88, "correction_included_in_hse06_ev": 2.0, "bonds_of_the_added_Mg": "O at 2.03, O at 2.05, O at 2.08, O at 2.09 Å", "other_minima": [{"uncorrected_energy_over_this_in_hse06_ev": 0.36, "unpaired_electrons": 0}], "unpaired_electrons_tried_in_either_method": [0], "starts": {"HSE06": 2, "r²SCAN": 8}, "largest_force_ev_per_angstrom": 0.037, "relaxed_positions_of_atoms_that_moved_over_0.15_angstrom": {"O2": [2.34, 5.77, 9.32], "O3": [4.03, 2.55, 5.51], "O5": [5.72, 7.46, 3.06], "O7": [0.38, 7.43, 5.36], "O9": [1.46, 2.25, 5.63], "O10": [2.28, 7.87, 0.72], "O15": [2.0, 3.41, 10.21], "O16": [2.94, 0.84, 0.61], "O17": [9.08, 1.34, 11.54], "O18": [7.63, 3.27, 10.38], "O21": [5.13, 0.55, 4.61], "O24": [11.03, 6.08, 7.41], "O25": [3.4, 11.72, 2.94], "O27": [7.21, 8.54, 4.9], "O29": [8.34, 3.69, 0.78], "O32": [3.05, 11.61, 7.41], "O39": [6.67, 1.64, 12.17], "O41": [1.09, 10.78, 8.79], "O42": [5.5, 10.03, 3.54], "O43": [2.86, 7.14, 4.49], "O45": [9.2, 7.04, 5.76], "O46": [11.49, 11.81, 11.24], "O47": [2.38, 4.5, 4.51], "O49": [2.75, 4.2, 7.12], "O50": [1.28, 11.69, 5.5], "O52": [5.25, 0.36, 1.84], "O53": [3.83, 2.21, 2.9], "O55": [11.35, 2.31, 10.99], "O57": [11.48, 3.68, 8.59], "O58": [3.85, 10.93, 5.34], "O59": [6.82, 5.23, 2.2], "O62": [2.37, 6.82, 7.01], "O63": [10.7, 1.25, 1.44], "O64": [2.11, 9.21, 6.12], "O65": [4.78, 5.22, 4.04], "O66": [1.39, 1.35, 8.7], "Si74": [8.34, 4.67, 2.06], "Si75": [3.7, 0.84, 2.02], "Si78": [7.98, 2.49, 11.75], "Si79": [3.03, 5.65, 7.88], "Si86": [10.57, 7.36, 6.52], "Si87": [0.79, 2.57, 9.57], "Si89": [4.58, 11.23, 3.92], "Si91": [2.57, 3.44, 5.7], "Si96": [11.65, 10.56, 10.26], "Si98": [6.11, 5.94, 3.46], "Si101": [3.24, 5.7, 3.82], "Si102": [6.54, 8.8, 3.44], "Si105": [4.89, 2.13, 4.12], "Mg109": [4.35, 12.71, 6.3]}}, {"charge": "+1", "unpaired_electrons": 1, "carriers": "on or beside the defect", "lowest_of_the_charges_tried_at_fermi_levels": "above 3.53 eV and below 4.54 eV", "formation_energy_in_r2scan_ev": -2.24, "correction_included_in_hse06_ev": 0.58, "bonds_of_the_added_Mg": "O at 2.18, O at 2.27, O at 2.31 Å", "atoms_with_most_spin": [{"atom": "Mg109", "spin": 0.79}], "unpaired_electrons_tried_in_either_method": [1], "starts": {"HSE06": 2, "r²SCAN": 17}, "largest_force_ev_per_angstrom": 0.012, "relaxed_positions_of_atoms_that_moved_over_0.15_angstrom": {"O17": [9.2, 1.57, 11.48], "O32": [3.09, 11.32, 7.52], "O41": [0.93, 11.01, 8.86], "O42": [5.77, 10.2, 3.66], "O46": [11.29, 11.73, 11.39], "O55": [11.63, 2.12, 10.95], "O58": [3.94, 10.59, 5.42], "O64": [1.83, 9.29, 6.02], "O66": [1.66, 1.4, 8.58], "Mg109": [5.13, 11.79, 6.93]}}, {"charge": "0", "unpaired_electrons": 0, "carriers": "on or beside the defect", "lowest_of_the_charges_tried_at_fermi_levels": "above 4.54 eV", "formation_energy_in_r2scan_ev": 1.62, "bonds_of_the_added_Mg": "none", "unpaired_electrons_tried_in_either_method": [0, 2], "starts": {"HSE06": 2, "r²SCAN": 23}, "largest_force_ev_per_angstrom": 0.006, "relaxed_positions_of_atoms_that_moved_over_0.15_angstrom": {"Mg109": [6.79, 11.37, 7.86]}}], "notes_on_the_results": {"warnings": ["HSE06 often shares a hole between two O in silica, as at five of our six sites of Al there, where spin resonance finds it on one."]}}